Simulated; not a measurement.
{"material": "ErPt₂ on 6H-SiC(0001)", "family": "contacts to silicon carbide", "design": {"semiconductor": "6H-SiC", "face": "(0001)", "contact": "ErPt2"}, "name": "ErPt₂ on 6H-SiC(0001)", "semiconductor": "6H-SiC", "semiconductor_face": "(0001)", "contact": "ErPt2", "contact_structure": "relaxed from COD 1524291", "contact_space_group": "Fd-3m", "spin": "none, so any magnetic order is left out", "terminating_element": null, "segregated_element": null, "method": "Periodic cells of alternating semiconductor and contact, each with two interfaces and its own orientation of the contact, which takes the strain. The learned potential PET-MAD chose each cell's endings and arrangement. Our DFT code then relaxed all but the semiconductor's middle in r²SCAN (PAW, 480 eV). A barrier joins r²SCAN's Fermi level to the bulk's HSE06 band edges through the electrostatic potential in that middle, with spin–orbit coupling in the valence edge. It is the named face's, and the interface energy is the mean of that face's and the opposite one's. The interface energy is against the bulk semiconductor and the strained contact, whose strain energy is the learned potential's, at the chemical potentials given, which are in the middle of any range that is left free, and against the pure element for any added atoms. That with no reservoir has each cell at the potentials that favour it least, of those that the two crystals allow. A relaxation has settled once its forces are under 0.12 eV/Å and the next step promises under 0.03 eV, or once they are under 0.35 eV/Å and two steps have gained under 0.03 eV.", "check_against_measurements": {"summary": "This method failed its comparison with measurements on such contacts. Against 8 published barriers of cleanly laid or reacted contacts on bare 6H-SiC, it was 0.39 eV off (root mean square), and 0.18 eV too high on average. Seven more, on oxygen-covered 3C-SiC, were 0.71 eV too low. Over all 15, the difference between two contacts was 0.51 eV off, which is worse than the 0.41 eV of predicting none, and had the right sign in only 12 of 23 pairs that differ by 0.2 eV or more. Most compounds, and interface energies, are unchecked. The calculated gaps are 0.11 to 0.14 eV under the measured ones in Hara's thesis (Kyoto University). So these values are this method's, and aren't known to be a real contact's.", "properties": {}}, "known_limit": "Where our DFT code holds a lanthanide's 4f shell in the core, it uses pslibrary's PAW files with an added f projector. That projector was set by agreement with VASP, so a repeat in VASP isn't wholly independent.", "notes": ["with one cell, the barrier is that of the arrangement found, and another search could give a different one", "on this polar face the barrier is rough, as the potential's slope in the semiconductor's middle is followed in a straight line to the face", "the 4f electrons of Er are held in the core, as for a trivalent atom", "every interface is clean and at 0 K; the search lets the outer 3 to 4 Å of each crystal mix, which for a reactive metal can take up most or all of the contact, as that may be only 11 Å thick", "the search is short and can miss the lowest arrangement, and the barriers have no image lowering or band bending", "the k-mesh is shifted to leave out the zone's centre, so states at a band's very edge aren't sampled; a negative barrier means that the Fermi level lies in the band, and its size is rough", "VASP supplied the band edges' small steps from the k-mesh to the true extrema, and the spin–orbit shift", "the learned potential was given Y in place of Er", "the search could add or remove outer atoms, so the element that meets the contact needn't be the one that usually ends this face"], "electron_barrier_eV": 1.35, "hole_barrier_eV": 1.56, "hse06_band_gap_eV": 2.91, "interface_energy_J_per_m2": 1.25, "interface_energy_with_no_reservoir_J_per_m2": 2.19, "values_are": "means over the cells", "cells_without_a_result": 0, "barrier_standard_error_eV": 0.27, "barrier_standard_error_is": "from the 0.27 eV by which such a contact's cells usually scatter", "chemical_potentials_against_the_elements_eV": {"Si": -0.36, "C": -0.36, "Er": -1.82, "Pt": -0.91}, "cells": [{"contact_face": "(111)", "contact_strains_percent": [-0.8, -0.8], "area_angstrom2": 24.6, "formula": "C24Er6Pt14Si27", "electron_barrier_eV": 1.35, "hole_barrier_eV": 1.56, "interface_energy_J_per_m2": 1.25, "rough_electron_barrier_at_the_opposite_face_eV": 1.01, "k_mesh": [6, 6, 1], "largest_force_eV_per_angstrom": 0.078, "relaxation_settled": true, "thickest_mixed_layer_angstrom": 0.0, "contact_atoms": 20, "contact_atoms_over_3.6_angstrom_from_the_semiconductors": 14, "structure_from_the_learned_potential": {"lattice_angstrom": [[0.0, 5.329, 0.0], [-4.615, -2.664, 0.0], [1.488, 0.361, 37.328]], "species": ["Er", "Pt", "Er", "Pt", "Pt", "Si", "Si", "Si", "C", "C", "C", "Si", "Si", "Si", "C", "C", "C", "Si", "Si", "Si", "C", "C", "C", "Si", "Si", "Si", "C", "C", "C", "Si", "Si", "Si", "C", "C", "C", "Si", "Si", "Si", "C", "C", "C", "Si", "Si", "Si", "C", "C", "C", "Si", "Si", "Si", "C", "C", "C", "Si", "Si", "Si", "Pt", "Pt", "Pt", "Er", "Pt", "Er", "Pt", "Pt", "Pt", "Er", "Pt", "Er", "Pt", "Pt", "Pt"], "cartesian_positions_angstrom": [[-2.996, 2.488, -14.106], [-1.452, -0.392, -13.426], [0.023, 2.598, -12.625], [-2.684, 3.595, -11.184], [-1.937, 0.933, -11.162], [-4.615, -1.146, -9.811], [-1.156, 4.51, -9.704], [-3.431, 1.85, -9.688], [-4.618, -0.895, -7.905], [-1.528, 4.448, -7.858], [-3.092, 1.788, -7.844], [-3.08, -0.002, -7.261], [-1.538, 2.664, -7.257], [-0.004, 0.01, -7.195], [-3.081, -0.005, -5.362], [-0.003, 0.004, -5.323], [-1.536, 2.661, -5.358], [-0.0, 1.78, -4.712], [-1.544, 4.438, -4.717], [-3.075, 1.772, -4.718], [0.0, 1.776, -2.831], [-1.538, 4.441, -2.831], [-3.077, 1.776, -2.831], [-1.538, 0.888, -2.204], [-3.077, -1.776, -2.204], [0.0, 3.553, -2.204], [-1.538, 0.888, -0.317], [-3.077, -1.776, -0.317], [0.0, 3.553, -0.317], [-3.077, 0.0, 0.314], [0.0, 0.0, 0.314], [-1.538, 2.664, 0.314], [-3.077, 0.0, 2.206], [0.0, 0.0, 2.206], [-1.538, 2.664, 2.206], [-1.538, 0.888, 2.831], [-3.077, -1.776, 2.831], [0.0, 3.553, 2.831], [-1.536, 0.891, 4.719], [-3.077, -1.778, 4.719], [-0.002, 3.556, 4.719], [0.004, 1.782, 5.349], [-1.545, 4.444, 5.349], [-3.076, 1.771, 5.349], [-4.608, -0.879, 7.237], [-1.55, -0.884, 7.236], [-3.075, 1.767, 7.237], [-4.616, 2.666, 7.837], [-1.539, 2.665, 7.858], [-3.078, 0.002, 7.91], [-0.0, 5.331, 9.694], [-1.539, 2.666, 9.739], [-3.078, 0.001, 9.876], [-1.483, 4.435, 10.42], [-3.097, 1.831, 10.419], [-0.036, 1.735, 10.422], [-3.08, 2.524, 12.702], [-0.652, 1.414, 12.703], [-0.905, 4.069, 12.707], [-3.086, 0.009, 13.987], [-1.549, 2.66, 14.99], [-0.01, 0.033, 15.526], [-2.37, -1.245, 17.128], [-4.624, 0.153, 17.206], [-2.278, 1.409, 17.279], [-4.614, -2.573, 18.84], [-3.101, -0.016, 19.441], [-1.53, 2.767, 19.936], [-3.833, 1.508, 21.546], [-1.479, 0.24, 21.598], [-3.757, -1.145, 21.834]]}, "structure_relaxed_in_r2scan": {"lattice_angstrom": [[0.0, 5.329, 0.0], [-4.615, -2.664, 0.0], [1.413, 0.365, 37.177]], "species": ["Er", "Pt", "Er", "Pt", "Pt", "Si", "Si", "Si", "C", "C", "C", "Si", "Si", "Si", "C", "C", "C", "Si", "Si", "Si", "C", "C", "C", "Si", "Si", "Si", "C", "C", "C", "Si", "Si", "Si", "C", "C", "C", "Si", "Si", "Si", "C", "C", "C", "Si", "Si", "Si", "C", "C", "C", "Si", "Si", "Si", "C", "C", "C", "Si", "Si", "Si", "Pt", "Pt", "Pt", "Er", "Pt", "Er", "Pt", "Pt", "Pt", "Er", "Pt", "Er", "Pt", "Pt", "Pt"], "cartesian_positions_angstrom": [[-2.926, 2.531, -14.081], [-1.4, -0.403, -13.366], [0.055, 2.627, -12.631], [-2.706, 3.619, -11.19], [-1.935, 0.967, -11.182], [-4.631, -1.248, -9.791], [-1.178, 4.537, -9.704], [-3.435, 1.866, -9.702], [-4.622, -0.897, -7.909], [-1.534, 4.446, -7.855], [-3.1, 1.783, -7.851], [-3.086, -0.004, -7.266], [-1.545, 2.661, -7.266], [-0.008, 0.004, -7.193], [-3.084, -0.004, -5.36], [-0.005, 0.004, -5.321], [-1.539, 2.66, -5.36], [-0.004, 1.78, -4.715], [-1.546, 4.437, -4.72], [-3.076, 1.773, -4.721], [0.0, 1.776, -2.831], [-1.538, 4.441, -2.831], [-3.077, 1.776, -2.831], [-1.538, 0.888, -2.204], [-3.077, -1.776, -2.204], [0.0, 3.553, -2.204], [-1.538, 0.888, -0.317], [-3.077, -1.776, -0.317], [0.0, 3.553, -0.317], [-3.077, 0.0, 0.314], [0.0, 0.0, 0.314], [-1.538, 2.664, 0.314], [-3.077, 0.0, 2.206], [0.0, 0.0, 2.206], [-1.538, 2.664, 2.206], [-1.538, 0.888, 2.831], [-3.077, -1.776, 2.831], [0.0, 3.553, 2.831], [-1.538, 0.889, 4.719], [-3.079, -1.779, 4.719], [-0.004, 3.555, 4.719], [0.002, 1.781, 5.351], [-1.546, 4.442, 5.351], [-3.076, 1.771, 5.351], [-4.615, -0.881, 7.24], [-1.551, -0.888, 7.24], [-3.076, 1.769, 7.24], [-4.62, 2.664, 7.846], [-1.543, 2.665, 7.876], [-3.081, -0.0, 7.908], [-0.008, 5.329, 9.701], [-1.545, 2.665, 9.772], [-3.084, -0.0, 9.871], [-1.498, 4.442, 10.433], [-3.109, 1.817, 10.431], [-0.031, 1.734, 10.431], [-3.082, 2.493, 12.716], [-0.617, 1.403, 12.724], [-0.92, 4.087, 12.72], [-3.09, 0.007, 14.021], [-1.545, 2.647, 14.957], [0.001, 0.038, 15.542], [-2.383, -1.27, 17.09], [-4.602, 0.194, 17.148], [-2.219, 1.388, 17.258], [-4.592, -2.57, 18.795], [-3.11, -0.042, 19.391], [-1.512, 2.765, 19.842], [-3.822, 1.531, 21.452], [-1.452, 0.284, 21.502], [-3.726, -1.119, 21.801]]}}], "notes_on_the_results": {"notes": ["the search could add or remove atoms at the chemical potentials given, as if from a reservoir, and the interface energy includes what that gained; had the two crystals been their only source, with pure elements left over, the same cells would give 2.19 J/m², or less if those elements reacted in turn"]}, "run_times": ["structure search with the learned potential PET-MAD (71 atoms): 299 s on 16 vCPUs (AMD EPYC).", "r²SCAN relaxation in our DFT code (71 atoms): 71 s on 16 vCPUs (Intel Xeon).", "r²SCAN single point in our DFT code (71 atoms): 273 s on 16 vCPUs (Intel Xeon)."]}